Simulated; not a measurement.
{"formula": "KCuAu2S2", "space_group": "C2/m", "property": "relaxed structure and formation energy", "method": {"name": "r²SCAN+rVV10", "program": "dft"}, "notes": ["A learned potential took the relaxation's first steps, and DFT finished it. No distortion of lower symmetry was looked for, except any that an order of spins or orbitals brings, so the crystal may be unstable against one.", "The values with spin–orbit coupling rest on a further run, with no atom moved. All the others leave it out.", "The hull is built from a list of measured and predicted phases of these elements, in the same method. Most of those were relaxed by a learned potential and then loosely by DFT, which in a few left the potential's cell as it was.", "In our tests the cohesive energies of 22 transition metals missed by 0.4 eV per atom on average, and a compound carries its elements' errors in proportion.", "The formation energy is relative to bcc K, fcc Cu, fcc Au and orthorhombic S₈.", "Our list of phases has no other structure of this formula, so none was compared.", "r²SCAN+rVV10 puts Cu's and Ag's filled d levels too high, so such a compound's gap is typically 0.6 to 1.1 eV too narrow, and can close.", "With spin–orbit coupling a gap in r²SCAN+rVV10 is usually too narrow, so it needn't be nearer the real one than the gap without."], "values": {"formation_energy_eV_per_atom": -0.497, "energy_above_hull_meV_per_atom": 34, "cohesive_energy_eV_per_atom": 3.64, "band_gap_eV": 1.19, "gap_is_direct": false, "least_direct_gap_eV": 1.69, "density_g_per_cm3": 6.44, "volume_Å3_per_atom": 24.11, "magnetic_order": "none", "formation_energy_with_spin_orbit_eV_per_atom": -0.488, "band_gap_with_spin_orbit_eV": 1.06, "least_direct_gap_with_spin_orbit_eV": 1.55, "dimensions_of_bonding": 3, "is_polar": false, "nearest_neighbours_Å": {"Cu–S": 2.17, "Au–S": 2.35, "K–S": 3.25}, "neighbours": {"K": "6 S (2 at 3.25 and 4 at 3.52 Å)", "Cu": "2 S at 2.17 Å (180° apart) and 4 Au at 2.75 Å", "Au": "2 S at 2.35 Å (180° apart), 2 Cu at 2.75 Å and 2 Au at 3.02 Å", "S": "1 Cu at 2.17 Å, 2 Au at 2.35 Å and 3 K (1 at 3.25 and 2 at 3.52 Å)"}, "shortest_distances_of_other_pairs_Å": {"K–Au": 3.77, "K–Cu": 3.99}, "lowest_mixture_of_other_formulas": [{"formula": "K2CuAu4S4", "space_group": "Ibam", "share_of_atoms": 0.611, "formation_energy_eV_per_atom": -0.549, "structure_is_by_analogy": true}, {"formula": "KCu2S2", "space_group": "I4/mmm", "share_of_atoms": 0.278, "formation_energy_eV_per_atom": -0.705, "structure_is_from": "the Materials Project"}, {"formula": "Au", "share_of_atoms": 0.111}], "energy_above_that_mixture_meV_per_atom": 34}, "structure": {"cell": {"a": 9.182, "b": 6.039, "c": 5.219, "beta": 90.76}, "sites": [["K", "2a", 0, 0, 0], ["Cu", "2d", 0, 0.5, 0.5], ["Au", "4f", 0.25, 0.25, 0.5], ["S", "4i", 0.3377, 0, 0.1942]], "relaxed_in": "r²SCAN+rVV10", "before_relaxation": {"source": "a guess, made by putting other elements into another crystal's structure, and relaxing or resizing it with learned potentials", "space_group": "C2/m", "cell": {"a": 9.245, "b": 6.133, "c": 5.397, "beta": 90.66}, "sites": [["K", "2a", 0, 0, 0], ["Cu", "2d", 0, 0.5, 0.5], ["Au", "4f", 0.25, 0.25, 0.5], ["S", "4i", 0.3362, 0, 0.2081]]}}, "notes_on_the_results": {"notes": ["The relaxed crystal is itself among the listed phases, one built by analogy with a form of CsCuAu₂S₂.", "No moments survive from a start with parallel spins.", "The band gap is indirect, from the zone-boundary point k = (0, 0, 0.5) to Γ. The least direct gap lies at Γ. Here k is in the reciprocal axes of the conventional cell."], "on_the_method": {"known_error": "On compounds with a large volume per atom in our tests, it missed measured formation enthalpies by 0.06 eV per atom and volumes by 1.7% on average. Its competing phases and elements may have used any of our builds. Put on one zero, their energies agreed within 0.13 meV per atom in nine of ten, but about one magnetic run in fifty ended in another state."}}, "run_times": {"relaxation_and_ground_state": ["The learned potential PET-MAD, first guess at the structure, which DFT may not use (6 atoms): 12 s on 4 vCPUs (Intel Xeon).", "r²SCAN+rVV10 single point, 3 runs (6 atoms): from 6 s (48 k-points) to 12 s (240 k-points) on 4 vCPUs (Intel Xeon), summing to 30 s.", "r²SCAN+rVV10 relaxation (6 atoms, 64 k-points, 6 steps): 13 s on 4 vCPUs (Intel Xeon).", "r²SCAN+rVV10 single point with band energies, 2 runs (6 atoms, 72 k-points): 7 s (bands at 10 k-points) and 16 s (bands at 122 k-points) on 4 vCPUs (Intel Xeon).", "r²SCAN+rVV10+SOC single point with band energies, 2 runs (6 atoms, 48 k-points): 4 s (with a search for the band edges over many further k-points) and 10 s (bands at 11 k-points) on 16 vCPUs.", "Together these used 8.9 vCPU-minutes."]}}